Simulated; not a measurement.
{"formula": "Ga4Al2Sn", "space_group": "P-1", "property": "optical response and colour of a metal", "method": {"name": "r²SCAN", "program": "our DFT code", "known_error": "In our tests on 21 metals, its reflectance near 633 nm missed the measured one by 4 percentage points in the median, but by 19 to 28 in copper, TiN and AuAl₂, and in an earlier test by 38 in VN."}, "notes": ["The spectrum is that of independent particles, without local fields or spin–orbit coupling. The free electrons' damping isn't calculated, but taken as 0.1 eV. The transitions between bands are smeared by 0.1 eV, and their lifetimes, which would smooth peaks and dips, are left out.", "A reflectance is a flat surface's at normal incidence, and the colour is that of its mirror reflection in daylight. They and ε are means over polarisations. The film is free-standing and has that mean ε, and the sunlight is AM1.5G. The sphere is far smaller than the wavelength, and a value for a range is a mean over photon energy.", "The lowest plasmon is taken as the first energy at which ε₁ rises through zero with an ε₂ under 2, or under 5 if that zero is sharp. The strongest peak of energy loss can lie far higher. Over 8 eV ε₁ often grazes zero, so the plasmon can be many eV wide, and another zero could have counted. Its energy hasn't been tested against measurement.", "The remaining notes are on the crystal's structure and ground state.", "r²SCAN puts grey tin, the reference for Sn, about 0.1 eV per atom too far below white tin, the metal (against the real difference in Mehl et al., arXiv:2010.07168). So a metal's formation energy can be about 0.1 eV too high for each Sn atom, as our fit to measured intermetallics also finds, with a wide scatter. That changes its energy above the hull only where elemental Sn is a competing phase."], "structure": {"cell": {"a": 5.372, "b": 5.469, "c": 5.581, "alpha": 68.08, "beta": 65.94, "gamma": 65.55}, "sites": [["Ga", "2i", 0.2862, 1.0014, 0.4172], ["Ga", "2i", 0.2971, 0.4098, 0.9899], ["Al", "2i", 0.2576, 0.4919, 0.4889], ["Sn", "1a", 0, 0, 0]], "relaxed_in": "r²SCAN", "starting_structure": "a calculated one from the Alexandria database"}, "values": {"unscreened_plasma_energy_of_free_electrons_eV": 9.1, "least_unscreened_plasma_energy_over_polarisations_eV": 8.29, "polarisation_of_plasmon_and_onset": "in the direction in which the crystal conducts best", "lowest_plasmon_eV": 14.11, "interband_onset_eV": null, "reflectance_percent": {"450 nm": 89, "550 nm": 88, "633 nm": 88, "650 nm": 88}, "permittivity_at_633_nm": {"ε1": -52, "ε2": 29}, "interband_ε2": {"0.5 eV": 207, "0.75 eV": 142, "1 eV": 106, "1.25 eV": 69, "1.5 eV": 49, "2 eV": 26, "3 eV": 7.7, "5 eV": 1.6}, "plasmonic_quality_−ε1/ε2_at_633_nm": 1.8, "colour_CIELAB": {"L*": 95, "a*": 0, "b*": 0, "C*": 0}, "sunlight_absorbed_by_an_opaque_piece_percent": 11, "daylight_through_a_10_nm_film_percent": 8, "width_of_hyperbolic_range_eV": 0.0, "absorption_of_a_small_sphere_in_water_um2_per_um3": {"400 to 700 nm": 3.1, "700 to 1350 nm": 0.94}, "mean_interband_ε2_from_800_to_2500_nm": 109}, "ground_state": {"method": "r²SCAN", "program": "our DFT code", "energy_above_hull_meV_per_atom": 145, "magnetic_order": "none"}, "repeats": [{"of": "a metal's optical spectrum", "report": ["Where the record gives no value, any figure that this repeat has for it isn't a value either.", "Optical spectrum by independent particles, in VASP with r²SCAN, on the structure that r²SCAN relaxed in our DFT code, without local fields or spin–orbit coupling. It takes from our DFT code what the highest bands add to ε₁. The free electrons' damping isn't calculated, but taken as 0.1 eV. VASP smears the transitions by 0.25 eV, against 0.1 in our DFT code, so more of the lowest ones' absorption can show at 0.5 eV.", "The free electrons' plasma energy is 8.94 eV (9.6 at 30° from b, 8.6 nearly perpendicular to the bc plane and 8.5 at 52° from c). The plasmon is given for light polarised in the direction in which the crystal conducts best. With the other transitions, the lowest plasmon lies at 14.04 eV, where that polarisation's ε₁ rises through zero and ε₂, with the free electrons' part, is 0.07.", "The transitions between bands give a mean ε₂ of 203 at 0.5 eV, 108 at 1 eV, 26 at 2 eV, 8.0 at 3 eV and 1.6 at 5 eV. For light polarised in the direction in which the crystal conducts best, their ε₂ is already over 1 at 0.3 eV, the lowest energy that is looked at, so no onset is given. A clear window, in which it stays under 1 just above the plasmon, is looked for only where the plasmon lies under 5 eV.", "At 633 nm (1.96 eV) the mean ε is −52 + 29i, so that −ε₁/ε₂ is 1.8, and a flat surface reflects 88%, as a mean over polarisations. With the polarisation, the reflectance runs from 85 to 90%, a contrast of 4 points by the unrounded values.", "It reflects 88% at 450 nm, 88% at 550 nm and 88% at 650 nm. In daylight that is a lightness L* of 95, with a* = 0 (red is positive and green negative) and b* = 0 (yellow is positive and blue negative), for a chroma of 0.", "An opaque piece absorbs 12% of sunlight (AM1.5G), and a free film 10 nm thick, with its ε averaged over directions, would pass 8% of daylight.", "A sphere of it in water, far smaller than the wavelength, has a cross-section for absorption, in μm² for each μm³, of 3.3 from 400 to 700 nm and 0.97 from 700 to 1350 nm, as means over photon energy. It has no strong, clear peak between 0.5 and 5 eV, but rises to 31 by 5 eV. The sphere's plasmon needs ε₁ near −3.5 and a small ε₂.", "From 800 to 2500 nm the transitions between bands give a mean ε₂ of 112. Within that range their ε₂ is 203 at 0.5 eV, 156 at 0.75 eV, 108 at 1 eV, 70 at 1.25 eV and 51 at 1.5 eV.", "Between 0.3 and 8 eV, ε₁ has opposite signs for two polarisations over no range that is 0.05 eV wide, so it isn't hyperbolic.", "These values are from the mean of the spectra on several k-meshes, whose plasma energies are 8.9, 8.9 and 9.0 eV."]}], "notes_on_the_results": {"notes": ["The free electrons' plasma energy is 9.10 eV (10.1 at 33° from b, 8.8 at 46° from a and 8.3 at 48° from c). The plasmon is given for light polarised in the direction in which the crystal conducts best. With the transitions between bands, the lowest plasmon lies at 14.11 eV, where that polarisation's ε₁ rises through zero and ε₂, with the free electrons' part, is 0.07.", "For light polarised in the direction in which the crystal conducts best, the ε₂ of the transitions between bands is already over 1 at 0.3 eV, the lowest energy that is looked at, so no onset is given. A clear window, in which it stays under 1 just above the plasmon, is looked for only where the plasmon lies under 5 eV.", "At 633 nm, depending on the polarisation, the reflectance runs from 86 to 90%, a contrast of 4 points.", "The absorption of a small sphere of it in water has no strong, clear peak between 0.5 and 5 eV, but rises to 31 μm² per μm³ by 5 eV. The sphere's plasmon needs ε₁ near −3.5 and a small ε₂."]}, "run_times": {"this_property": ["Our DFT code, r²SCAN single point with independent-particle optics (7 atoms, 504 k-points, 79 bands, k·p interpolation between the k-points): 71 s on 16 vCPUs (AMD EPYC)."]}}